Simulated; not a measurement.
{"film": "amorphous InGaZnO₄ (cooled at 3 K/ps)", "defect": "one N in place of an O", "series": "N atoms in place of O in amorphous InGaZnO₄ (cooled at 3 K/ps), from site to site", "method": "Plane-wave PAW DFT in our DFT code, at the one k-point (¼, ¼, ¼) and at the film's own fixed lattice. r²SCAN found the structures, with the middle of a smooth cutoff at 330 eV in the searches and then at 540 eV. HSE06, DD-PBE0 and HISS are single points at those structures, at 510 eV. DD-PBE0 has 1/ε∞ = 0.275 of exact exchange, by the film's calculated ε∞, and HISS is a double range-separated hybrid. An even number of electrons was relaxed without spin, and then tested for a lower magnetic state in r²SCAN, but not in the hybrids. \"HSE06, relaxed\" is no single point, but has each structure converged again in HSE06. At each charge DFT relaxed starting structures about the site. Where a first round of those gave a form of the wanted sort, with an even number of electrons, a learned potential proposed more. The lowest form of that sort was taken, which needn't be the lowest in the cell. Where hops were searched, it then settled, step by step, into any lower minimum that it reaches with its charge kept, either over less than 0.2 eV or, if that minimum is no hop away, by a way no higher than its lowest hop. The film wasn't annealed about it. At −1 it's the ion N³⁻ at the chosen O's site, or within 2.5 Å of it. At 0 that N has one hole, and at +1 it's bonded to a neighbouring O, wherever the two then lie. A lone N with two holes, or one that is bonded to several O, wasn't searched. A single hole counts as trapped if two atoms have at least 0.45 of its spin in r²SCAN, by Hirshfeld's moments. r²SCAN tends to spread a hole, and to distort the film too little about it. It may find none where a hybrid would, and the hybrids' single points may bind one too weakly. That, or a missed form, would make the correlation energy U too low. A formation energy has the Fermi level at the same method's conduction edge, counts N from ½N₂ and O from ½O₂ at rest, and has Kumagai and Oba's correction for a charge's images. A level (q/q′) is the Fermi level at which those charges' lowest forms tie. Unless they say otherwise, levels are counted from the same method's conduction edge in the perfect cell, with its atoms at rest, so a positive one is in the band. The valence edge is that cell's highest filled level, and a level under it means that the holes would rather be in the band. Two charges' forms may lie at different places, and what is calculated from both then includes the energy of that move. The edges are from a 2×2×2 mesh through Γ. Electrons that spread over more than a quarter of the atoms are the band's, and give no value. Atoms' charges and spins, lengths and harmonic wavenumbers are r²SCAN's, the last with all but the defect's own atoms held. A free energy adds the ideal gases, those atoms' modes and an O₂'s spin states, less the chosen O's three modes for each O of the film that those atoms include or replace, and no other change in the film's vibrations or edges. To see whether the glass itself had relaxed, each of r²SCAN's forms was undone and relaxed, which can miss a gain. A form one hop away wasn't, and may include one. It's the end of a hop that was recorded, and others may end lower. In, Ga and Zn count as bonded to O, F or N within 2.65, 2.35 and 2.5 Å, and to Cl within 0.35 more. Two anions are bonded within 2.1 Å, or 2.3 with Cl. A metal's count of O leaves out an added O₂. Its bond to O is broken or made if it passes that length by 0.15 Å on both sides. Coordinates are in Å from the middle of the defect's anions, or from the O that has most of a lone hole, as are a form's distances to the chosen site and to other forms. The film's change leaves out any atom that is added or taken out, with its bonds.", "film's_making": "The film is modelled by 8 cubic, periodic and stoichiometric cells of 168 atoms, with no surface and no hydrogen of their own. A learned potential cooled each from a melt, at 3 K/ps from 1,900 to 700 K, at no pressure. r²SCAN relaxed the cells to zero pressure, though a cube keeps a shear stress of about 1 GPa, and aged them: it put a vacancy (neutral, and +2) or a proton at each O, or a hydride beside each metal atom, relaxed, undid that and relaxed again, and kept any form that was over 0.04 eV lower with no O–O or metal–metal bond. A wider search can still find lower ones. A sputtered or ALD film isn't made so, and its structure may differ.", "known_errors": "At 30 sites of ten such defects in three compositions, r²SCAN's search was repeated with up to twice the starts and other random shakes. Of their 55 forms, 51 kept their energy within 0.05 eV. The other four differed by 0.3 to 0.5 eV (20 to 35% of r²SCAN's mean gap), two each way, so a search can miss a lower form. In cells four times as large, relaxed again in r²SCAN at the lower cutoff and with no new search, 55 formation energies moved by 0.13 eV, and 39 levels by 0.12 (root mean squares; both about 9% of that gap). Those of charged added O, of two holes and of two trapped electrons moved by up to 0.5. At the same structures, 16 r²SCAN levels differed in VASP by 0.04 eV, and 47 formation energies by 0.08 (root mean squares; 3 and 6% of that gap). From each method's conduction edge, 27 two-electron levels of added O, and of N, F or Cl in an O's place, lay on average 0.60 eV higher in r²SCAN than in the RPA with G₀W₀'s edge, and 0.42 higher in HSE06 (20 and 14% of G₀W₀'s gap). DD-PBE0's and HISS's differed from the RPA's by 2 and 4% of it (root mean squares).", "lab_check": "No energy or level of this defect in an amorphous film was compared with a measurement, so those and their trends with composition are unchecked. In crystals, the enthalpies of making Zn₃N₂, GaN and InN from their metals' oxides and N₂, with O₂ given off, were compared with measured ones, at 298 K and with r²SCAN's harmonic modes. HSE06's were 8% too low (0.39 eV for each N; a root mean square), which misses our bar of 0.2 eV, DD-PBE0's 8%, r²SCAN's 6% and HISS's 3%. HSE06's changes between metals were off by 22% of the measured changes, within our bar of 50%. In crystalline ZnO, the (0/−1) level's depth under the conduction edge was compared with a measured optical threshold. HSE06's was 45% too shallow (0.95 eV), which misses our bar of 0.3 eV, r²SCAN's 72%, DD-PBE0's 30% and HISS's 27%, though a threshold can overstate a level's depth. There HSE06 puts most of the neutral form's hole on N, as is observed. The level's change between oxides is unchecked. HSE06's gap of amorphous InGaZnO₄ is 21% under measured ones, and DD-PBE0's and HISS's are 8 to 9% over.", "cell": {"atoms": "In24 Ga24 Zn24 O96", "side_Å": 12.8, "film's_density_g/cm³": 5.88}, "site": "cell 8, site 156 (In3Zn), an O that was chosen at random, apart from its cell's others", "that_O_in_the_perfect_film": {"its_metals_(and_how_many_O_each_has)": "Zn at 1.97 Å (4 O), In at 2.10 Å (6 O), In at 2.27 Å (5 O), In at 2.45 Å (6 O)", "Bader_charge_e": -1.29, "electron's_potential_energy_over_the_mean_at_O_eV": 0.24, "atoms_within_3.5_Å_of_it_xyz": "O 0.00 0.00 0.00; Zn 0.68 1.61 0.91; In 0.95 -1.87 -0.04; In 0.08 0.57 -2.19; In -1.80 -0.65 1.53; O -1.27 -2.51 0.36; O 1.33 -1.18 -2.24; O -2.90 0.17 -0.22; O -0.51 0.39 2.94; O -0.79 2.40 -1.65; O -1.00 2.58 1.28; O 2.19 0.83 2.10; O 2.02 1.39 -1.99; O 1.41 -1.92 2.07; Ga 1.17 -0.38 3.09; In -2.42 2.33 -0.33; Ga 3.02 -0.22 -1.71"}, "cell's_gap_eV": {"r²SCAN": 1.43, "HSE06": 2.55, "DD-PBE0": 3.5, "HISS": 3.5, "HSE06, relaxed": 2.6}, "calculated_static_permittivity_in_the_correction": 12.8, "charges": [{"charge": "+1", "starting_structures": "33", "it_is": "N bonded to an O", "bonds": ["O–N at 1.547 Å"], "its_anions": [{"atom": "O", "its_metals_(and_how_many_O_each_has)": "Ga at 1.87 Å (4 O), In at 2.36 Å (6 O)", "Bader_charge_e": -0.92}, {"atom": "N", "its_metals_(and_how_many_O_each_has)": "Zn at 1.95 Å (3 O), In at 2.15 Å (4 O), In at 2.31 Å (5 O)", "Bader_charge_e": -0.86}], "from_the_chosen_site_Å": 1.95, "film's_change": {"furthest_move": "In by 0.81 Å", "move_over_0.5_Å": "1 In, 5 O and 1 Zn", "bonds_broken": "1 Ga–O and 3 Zn–O", "bonds_made": "3 In–O, 1 Ga–O and 1 Zn–O"}, "atoms_within_3.5_Å_xyz": "O 0.09 0.17 0.75; N -0.09 -0.17 -0.75; Ga 1.67 -0.74 1.18; Zn 0.42 1.51 -1.61; In -2.04 -1.04 -0.48; In -0.81 2.28 1.34; In 0.91 -2.02 -1.73; O -0.98 2.57 -0.73; O 1.65 -2.33 0.28; O 2.99 0.27 0.34; O -1.83 -2.33 1.23; O 1.26 2.87 1.27; O -1.26 -2.79 -1.56", "its_own_atoms'_wavenumbers_cm⁻¹": [736, 620, 549, 461, 268, 263], "highest_filled_Kohn–Sham_level,_where_it's_over_the_valence_edge_and_lies_at_the_defect,_from_the_conduction_edge_eV": {"r²SCAN": -1.27, "HSE06": -2.28, "DD-PBE0": -3.2, "HISS": -3.16, "HSE06, relaxed": -2.24}, "formation_energy_eV": {"r²SCAN": 5.24, "HSE06": 5.49, "DD-PBE0": 5.96, "HISS": 6.27, "HSE06, relaxed": 5.5}, "of_which_the_images'_correction_in_r²SCAN_eV": 0.09, "to_add_for_a_free_energy_eV": {"against": "1 bar of N₂ and 0.2 bar of O₂"}}, {"charge": "0", "starting_structures": "7, of which 1 shared their charge with a band, or had no bond to hold it", "its_anions": [{"atom": "N", "its_metals_(and_how_many_O_each_has)": "Zn at 1.92 Å (3 O), In at 2.10 Å (5 O), In at 2.20 Å (5 O)", "Bader_charge_e": -1.09, "spin": 0.79}], "atoms_with_at_least_0.1_of_the_hole's_spin": [{"atom": "N", "its_metals_(and_how_many_O_each_has)": "Zn at 1.92 Å (3 O), In at 2.10 Å (5 O), In at 2.20 Å (5 O)", "Bader_charge_e": -1.09, "spin": 0.79, "is_the_defect's_own_atom": true}], "from_the_chosen_site_Å": 0.41, "film's_change": {"furthest_move": "In by 0.77 Å", "move_over_0.5_Å": "1 In", "bonds_made": "2 In–O"}, "atoms_within_3.5_Å_xyz": "N 0.00 0.00 0.00; Zn 0.74 1.72 0.43; In 0.94 -1.82 -0.46; In -1.74 -0.63 1.19; O -1.27 -2.56 -0.07; O -0.49 0.41 2.79; O 1.45 -1.88 1.71; O -2.86 0.18 -0.67; O 2.22 0.89 1.73; Ga 1.20 -0.33 2.71; O -0.95 2.68 0.91; O 1.32 -1.05 -2.67; O -0.73 2.30 -2.14; In -2.30 2.30 -0.74; In 0.26 0.78 -3.35", "formation_energy_eV": {"r²SCAN": 4.49, "HSE06": 4.6, "DD-PBE0": 4.62, "HISS": 4.73, "HSE06, relaxed": 4.6}}, {"charge": "−1", "starting_structures": "22", "it_is": "a nitride ion", "its_anions": [{"atom": "N", "its_metals_(and_how_many_O_each_has)": "Zn at 1.94 Å (3 O), In at 2.09 Å (5 O), In at 2.18 Å (4 O), In at 2.23 Å (5 O)", "Bader_charge_e": -1.52}], "from_the_chosen_site_Å": 0.13, "film's_change": {"furthest_move": "In by 0.21 Å"}, "atoms_within_3.5_Å_xyz": "N 0.00 0.00 0.00; Zn 0.73 1.61 0.79; In 1.01 -1.83 -0.10; In 0.07 0.54 -2.11; In -1.64 -0.60 1.38; O -1.26 -2.58 0.24; O -2.93 0.21 -0.35; O 1.41 -1.16 -2.39; O -0.97 2.62 1.23; O -0.42 0.42 3.00; O -0.76 2.47 -1.75; O 1.51 -1.91 2.03; O 2.30 0.86 2.04; O 2.03 1.42 -2.13; Ga 1.26 -0.34 3.01; In -2.36 2.35 -0.42", "its_own_atoms'_wavenumbers_cm⁻¹": [640, 532, 456], "highest_filled_Kohn–Sham_level,_where_it's_over_the_valence_edge_and_lies_at_the_defect,_from_the_conduction_edge_eV": {"r²SCAN": -0.85, "HSE06": -1.79, "DD-PBE0": -2.7, "HISS": -2.58, "HSE06, relaxed": -1.86}, "formation_energy_eV": {"r²SCAN": 4.16, "HSE06": 3.87, "DD-PBE0": 3.5, "HISS": 3.66, "HSE06, relaxed": 3.84}, "of_which_the_images'_correction_in_r²SCAN_eV": 0.12, "to_add_for_a_free_energy_eV": {"against": "1 bar of N₂ and 0.2 bar of O₂", "100 °C": -0.04}}], "between_the_charges'_forms_in_r²SCAN_Å": {"+1 and 0": 1.6, "+1 and −1": 1.9, "0 and −1": 0.3}, "levels_from_the_conduction_edge_eV": {"(+1/−1)": {"r²SCAN": -0.54, "HSE06": -0.81, "DD-PBE0": -1.23, "HISS": -1.31, "HSE06, relaxed": -0.83}, "(+1/0)": {"r²SCAN": -0.75, "HSE06": -0.89, "DD-PBE0": -1.34, "HISS": -1.54, "HSE06, relaxed": -0.9}, "(0/−1)": {"r²SCAN": -0.33, "HSE06": -0.73, "DD-PBE0": -1.13, "HISS": -1.07, "HSE06, relaxed": -0.77}}, "those_levels_over_the_valence_edge_eV": {"(+1/−1)": {"r²SCAN": 0.89, "HSE06": 1.74, "DD-PBE0": 2.27, "HISS": 2.19, "HSE06, relaxed": 1.76}, "(+1/0)": {"r²SCAN": 0.68, "HSE06": 1.67, "DD-PBE0": 2.16, "HISS": 1.96, "HSE06, relaxed": 1.7}, "(0/−1)": {"r²SCAN": 1.1, "HSE06": 1.82, "DD-PBE0": 2.37, "HISS": 2.42, "HSE06, relaxed": 1.83}}, "correlation_energy_U,_the_second_electron's_level_less_the_first's_eV": {"r²SCAN": 0.42, "HSE06": 0.15, "DD-PBE0": 0.21, "HISS": 0.47, "HSE06, relaxed": 0.13}, "stablest_of_these_charges_at_the_conduction_edge,_before_any_hop": {"r²SCAN": "−1", "HSE06": "−1", "DD-PBE0": "−1", "HISS": "−1", "HSE06, relaxed": "−1"}, "those_methods_agree_on_it": true, "formation_energy_of_this_site's_bare_vacancy,_before_any_settling_elsewhere,_by_charge_eV": {"+2": {"r²SCAN": 3.08, "HSE06": 3.3, "DD-PBE0": 4.15, "HISS": 4.41, "HSE06, relaxed": 3.37}, "0": {"r²SCAN": 3.53, "HSE06": 3.35, "DD-PBE0": 3.44, "HISS": 3.92, "HSE06, relaxed": 3.35}}, "energy_of_filling_it_from_½N₂,_with_electrons_at_the_conduction_edge_eV": {"from charge 0 to −1": {"r²SCAN": 0.63, "HSE06": 0.52, "DD-PBE0": 0.06, "HISS": -0.26, "HSE06, relaxed": 0.49}, "from charge +2 to −1": {"r²SCAN": 1.07, "HSE06": 0.57, "DD-PBE0": -0.66, "HISS": -0.75, "HSE06, relaxed": 0.47}}, "note_on_the_runs": "A run of rough relaxations has up to four, with the time of all and the steps of the longest.", "run_times": ["rough r²SCAN relaxations of a search, in our DFT code, 31 runs (168 atoms): 78 to 2,682 s each on 4 vCPUs (AMD EPYC, Intel Xeon).", "relaxations with a learned potential, and not DFT, 2 runs (168 atoms): 5 to 6 s each on one shared H100.", "r²SCAN relaxation and single point, in our DFT code, 6 runs (168 atoms): 158 to 291 s each on 8 vCPUs (AMD EPYC, Intel Xeon).", "single points in HSE06, DD-PBE0, HISS, with the search for lower states, in our DFT code, 3 runs (168 atoms): 45 to 89 s each on one H100.", "HSE06 relaxation and single point, in our DFT code, 3 runs (168 atoms): 27 to 43 s each on one H100.", "r²SCAN force constants by finite differences, in our DFT code, 3 runs (168 atoms): 280 to 960 s each on 8 vCPUs (AMD EPYC, Intel Xeon).", "the molecule N₂ in each method, with its modes, in our DFT code (2 atoms): 189 s on 8 vCPUs (AMD EPYC).", "the molecule O₂ in each method, in our DFT code (2 atoms): 256 s on 8 vCPUs (AMD EPYC).", "rough r²SCAN relaxations of a search, in our DFT code (168 atoms): 69 s on 8 vCPUs (AMD EPYC).", "single points in HSE06, DD-PBE0, HISS, with the search for lower states, in our DFT code (168 atoms): 41 s on one H200.", "HSE06 relaxation and single point, in our DFT code (168 atoms): 24 s on one H200.", "single points in r²SCAN, HSE06, DD-PBE0, HISS, with the search for lower states, in our DFT code (168 atoms): 112 s on one H200.", "single points in HSE06, with the search for lower states, in our DFT code (168 atoms): 37 s on one H200."]}